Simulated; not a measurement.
{"formula": "PbSe", "space_group": "Fm-3m", "property": "a dopant's or impurity's charge states, levels and formation energy", "of": {"defect": "Cr on Pb's site"}, "series": ["Guests on Pb's site in PbSe (Fm-3m)", "Cr on Pb's site in different crystals"], "results": {"r²SCAN+rVV10": {"method": {"name": "r²SCAN+rVV10 supercell at one k-point, searched from several starting structures in PBEsol, corrected for its size, and set against HSE06's band edges", "program": "VASP 6.6.1 for the supercells and the alignment of the band edges, and our DFT code for the host's permittivities, gap in HSE06 and competing phases, with our own scripts for the search, the relaxations and the size correction", "known_error": "As it's run here, against 45 measured levels of 3d metals on a site (19 in Si or Ge), this method was 0.21 eV off on average, or 17% of the gap (101% at worst), and mostly too high, where guessing mid-gap is 24% off. Any that it didn't find in the gap (8) count as at its edge. That missed our pass mark, since it often mistook the change from one guest to another. As it's run here, 30 levels of 3d metals were 0.19 eV from measured ones on average, or 22% of their mean depth, and mostly too high. Any that it didn't find in the gap (1) count as at its edge. For impurities of all sorts it missed our pass mark in Ge, since it lacked over a fifth of the levels and it often mistook the change from one guest to another: 29 levels were 24% of the gap off on average, and mostly too high. The tests of the method as it's run here weren't blind: the calculation, and our rules for which values count, were refined after results on those cases had been seen, though nothing was fitted to them. With earlier builds and no larger supercell, a blind test passed our mark on 28 levels of Ti to Cu, nearly all in tetrahedral semiconductors, whose depths were 0.18 eV from measured ones on average (21% of the mean depth), though both in gaps of over 3.5 eV were 0.8 eV too high. Formation energies were checked only for 8 interstitial 3d metals in Si, and were 0.43 eV (16%) from measured ones on average, and mostly too low.", "formation_energies": "They are VASP's, and aren't shifted to our DFT code's, since no repeat in that code gave one. Only one of the host's elements is set by our DFT code's formation energy of the host. VASP's PAW files here are lighter, and on 247 binary compounds such files' formation energies differed from our DFT code's by 2% on average, but by up to 0.6 eV an ion in oxides."}, "values": {"stable_charges": null, "transition_levels": null, "formation_energy_with_fermi_level_at_valence_band_top_eV": null, "formation_energy_with_fermi_level_in_mid_gap_eV": null}}, "HSE06": {"method": {"name": "HSE06 supercell at one k-point, with the atoms relaxed from where r²SCAN+rVV10 left them after a search in PBEsol, and corrected for its size", "program": "Our DFT code, after the semilocal runs in VASP 6.6.1, with our own scripts for the search, the relaxations and the size correction", "known_error": "As it's run here, against 45 measured levels of 3d metals on a site (19 in Si or Ge), this method was 0.18 eV off on average, or 16% of the gap (101% at worst), where guessing mid-gap is 24% off. Any that it didn't find in the gap (7) count as at its edge. That missed our pass mark, since it often mistook the change from one guest to another. As it's run here, 30 levels of 3d metals were 0.18 eV from measured ones on average, or 21% of their mean depth. Any that it didn't find in the gap (5) count as at its edge. For impurities of all sorts it missed our pass mark in Ge, since it lacked over a fifth of the levels and it often mistook the change from one guest to another: 30 levels were 24% of the gap off on average, and mostly too high. The tests of the method as it's run here weren't blind: the calculation, and our rules for which values count, were refined after results on those cases had been seen, though nothing was fitted to them."}, "values": {"stable_charges": null, "transition_levels": null}}, "DD-RSH-CAM": {"method": {"name": "DD-RSH-CAM supercell at one k-point, with the atoms relaxed from where r²SCAN+rVV10 left them after a search in PBEsol, and corrected for its size", "program": "Our DFT code, after the semilocal runs in VASP 6.6.1, with our own scripts for the search, the relaxations and the size correction", "known_error": "As it's run here, against 42 measured levels of 3d metals on a site (19 in Si or Ge), this method was 0.23 eV off on average, or 19% of the gap (89% at worst), where guessing mid-gap is 24% off. Any that it didn't find in the gap (7) count as at its edge. That missed our pass mark, since it often mistook the change from one guest to another. It gave no value for 3 more. As it's run here, 27 levels of 3d metals were 0.44 eV from measured ones on average, or 51% of their mean depth. We count that as a miss. Any that it didn't find in the gap (7) count as at its edge. It gave no value for 3 more, which may be the harder ones. For impurities of all sorts it missed our pass mark in Ge, since it lacked over a fifth of the levels and it often mistook the change from one guest to another: 30 levels were 23% of the gap off on average, and mostly too high. The tests of the method as it's run here weren't blind: the calculation, and our rules for which values count, were refined after results on those cases had been seen, though nothing was fitted to them."}, "values": {"stable_charges": null, "transition_levels": null}}}, "explaining_quantities": {"about": "These are for the first supercell, and the charges that came out stable, except those whose energy is only an estimate. Each functional relaxes from the last one's structure, and stops once it's predicted to gain under 8 meV more (16 in r²SCAN, after its first step), so distances may be a few hundredths of an Å off its own minimum, or still the last one's. One k-point can split bonds that should be equal, by as much as 6% for a soft centre in a narrow gap, and so a splitting of that size doesn't show a real distortion. A guest's move off its site may be false too. Orbitals are Kohn–Sham ones at the supercell's one k-point, which misses the band edges, and count from that functional's own valence-band top with no correction for the cell's charge, so they aren't transition levels. The nearest atoms needn't all be bonded.", "host_band_edges_on_r²SCAN+rVV10's_structure_with_the_mean_potentials_aligned": {"r²SCAN+rVV10": {"valence_band_top_eV": 0.0, "conduction_band_bottom_eV": 0.57}, "HSE06": {"valence_band_top_eV": -0.12, "conduction_band_bottom_eV": 0.6}}, "r²SCAN+rVV10": {"moments_and_shares": "within VASP's atomic spheres", "nearest_atoms_of_the_replaced_atom_Å": {"Se": [3.07, 3.07, 3.07, 3.07, 3.07, 3.07]}, "by_charge": {"+1": {"is_settled": false, "nearest_atoms_Å": {"Se": [2.62, 2.64, 2.69, 2.69, 2.69, 2.7]}, "guest_off_its_site_Å": 0.01, "largest_move_of_a_host_atom_Å": 0.45, "the_cell's_moment_μB": 3, "moment_on_the_guest_μB": 2.93, "highest_filled_orbital": {"percent_on_the_guest": 4}, "lowest_empty_orbital": {"eV": 0.48, "percent_on_the_guest": 55}}, "0": {"is_settled": false, "nearest_atoms_Å": {"Se": [2.71, 2.73, 2.78, 2.81, 2.92, 2.94]}, "guest_off_its_site_Å": 0.03, "largest_move_of_a_host_atom_Å": 0.38, "the_cell's_moment_μB": 4, "moment_on_the_guest_μB": 3.46, "highest_filled_orbital": {"eV": 0.17, "percent_on_the_guest": 66}, "lowest_empty_orbital": {"eV": 0.77, "percent_on_the_guest": 68}}}}, "HSE06": {"moments_and_shares": "Hirshfeld's and Voronoi's, in our DFT code", "nearest_atoms_of_the_replaced_atom_Å": {"Se": [3.07, 3.07, 3.07, 3.07, 3.07, 3.07]}, "by_charge": {"+1": {"is_settled": false, "nearest_atoms_Å": {"Se": [2.6, 2.61, 2.67, 2.67, 2.68, 2.68]}, "guest_off_its_site_Å": 0.01, "largest_move_of_a_host_atom_Å": 0.47, "the_cell's_moment_μB": 3, "moment_on_the_guest_μB": 3.21, "highest_filled_orbital": {"eV": -0.41, "percent_on_the_guest": 1}, "lowest_empty_orbital": {"eV": 0.81, "percent_on_the_guest": 30}}, "0": {"is_settled": false, "nearest_atoms_Å": {"Se": [2.69, 2.7, 2.75, 2.77, 3.01, 3.04]}, "guest_off_its_site_Å": 0.03, "largest_move_of_a_host_atom_Å": 0.41, "the_cell's_moment_μB": 4, "moment_on_the_guest_μB": 3.83, "highest_filled_orbital": {"eV": -0.39, "percent_on_the_guest": 2}, "lowest_empty_orbital": {"eV": 1.13, "percent_on_the_guest": 0}}}}, "DD-RSH-CAM": {"moments_and_shares": "Hirshfeld's and Voronoi's, in our DFT code", "nearest_atoms_of_the_replaced_atom_Å": {"Se": [3.07, 3.07, 3.07, 3.07, 3.07, 3.07]}, "by_charge": {"0": {"is_settled": false, "nearest_atoms_Å": {"Se": [2.73, 2.74, 2.79, 2.8, 3.0, 3.02]}, "guest_off_its_site_Å": 0.03, "largest_move_of_a_host_atom_Å": 0.37, "the_cell's_moment_μB": 4, "moment_on_the_guest_μB": 3.87, "highest_filled_orbital": {"eV": -0.43, "percent_on_the_guest": 1}, "lowest_empty_orbital": {"eV": 0.95, "percent_on_the_guest": 0}}}}}, "structure": {"host": {"relaxed_in": "r²SCAN+rVV10", "relaxed_by": "our DFT code", "cell": {"a": 6.141}, "sites": [["Pb", "4a", 0, 0, 0], ["Se", "4b", 0.5, 0.5, 0.5]], "starting_structure": "a measured one from the Crystallography Open Database"}, "defect_in_r²SCAN+rVV10": {"supercell_vectors_Å": [[9.211, 0.0, -9.211], [0.0, 9.211, -9.211], [9.211, 9.211, 0.0]], "the_16_nearest_atoms_from_the_guest_by_charge_Å": {"+1, not settled": [["Se", 0.0, 2.62, 0.0], ["Se", 0.0, -2.64, 0.0], ["Se", 0.01, 0.0, 2.69], ["Se", 2.69, 0.0, 0.01], ["Se", -2.69, 0.0, -0.01], ["Se", -0.01, 0.0, -2.7], ["Pb", 0.0, -3.05, -3.02], ["Pb", -3.03, -3.05, 0.0], ["Pb", -3.02, 3.06, 0.0], ["Pb", 0.0, 3.06, -3.02], ["Pb", 0.01, 3.05, 3.03], ["Pb", 3.03, 3.06, 0.01], ["Pb", 3.05, -3.05, 0.02], ["Pb", 0.02, -3.05, 3.05], ["Pb", -3.06, -0.01, -3.06], ["Pb", -3.06, 0.0, 3.07]], "0, not settled": [["Se", 2.71, 0.0, 0.01], ["Se", 0.02, 0.0, 2.73], ["Se", -2.78, -0.01, -0.02], ["Se", -0.01, -0.01, -2.81], ["Se", -0.01, 2.92, -0.02], ["Se", -0.01, -2.94, -0.02], ["Pb", -2.99, 0.01, -3.0], ["Pb", -2.96, -3.07, 0.05], ["Pb", -2.95, 3.08, 0.06], ["Pb", 0.07, 3.09, -2.96], ["Pb", 0.07, -3.08, -2.98], ["Pb", -2.95, 0.01, 3.11], ["Pb", 3.12, 0.01, -2.97], ["Pb", 0.08, -3.05, 3.09], ["Pb", 0.07, 3.07, 3.08], ["Pb", 3.1, -3.05, 0.06]]}}}, "notes": {"on all the methods": ["Charges from +4 to −2 were calculated, in a supercell of 54 atoms whose images lie 13.0 Å apart. There, at one mean-value k-point, away from Γ, VASP relaxed 40 defect structures with PBEsol, and then, with r²SCAN+rVV10, the best at each charge that the defect held. A relaxation stops, often at its first step in the second functional, once it is predicted to gain under 4 meV more in the first or 8 meV in the second (16 after its first step), and that gain is counted. One that runs out of steps may have up to 50 meV left. The size correction (after Kumagai and Oba) uses a static permittivity of over 200.", "Only the nearest neighbours are listed, so longer bonds may be left out.", "Every value leaves out spin–orbit coupling, which in r²SCAN+rVV10 narrows the host's gap by 0.54 eV (95%).", "The host was relaxed with its symmetry kept. On a coarser k-mesh that both codes took, VASP's gap with the supercell's PAW files differs from our DFT code's in HSE06 by +0.020 eV (+2.7%), and in DD-RSH-CAM by +0.061 eV (+11.4%). The conduction-band bottom is set by our DFT code's gap, so depths below it from VASP's cells would change by as much against VASP's own.", "DD-RSH-CAM's share of exact exchange comes from the electronic permittivity in r²SCAN, and wasn't made self-consistent. Fitted to the screening in the random-phase approximation on r²SCAN's bands, its inverse range is 1.19 Å⁻¹.", "Spin–orbit coupling closes the host's gap in r²SCAN, or nearly does, and may invert its bands, so that gap's change may understate how far the edges move.", "The search can miss a lower structure. In the quickest 59 settled defects of a random sample, twelve further random starting structures at each charge that they held lowered the least energy at some Fermi level by over 0.1 eV in 8, in r²SCAN's first supercell, and by up to 1.3 eV (26% of that gap). This record's search had no such random structures.", "These energies are the first supercell's alone, at one k-point. ", "To scale any error here, 0.1 eV is 14% of this crystal's gap in HSE06. The tests and other runs of ours that the methods' notes cite mostly used earlier builds of the programs."], "on r²SCAN+rVV10": ["The band edges are HSE06's, by our DFT code, 0.7 eV apart, with the top placed by VASP. Aligned by the mean electrostatic potential, HSE06's valence-band top lies 0.12 eV below r²SCAN+rVV10's, and its conduction-band bottom 0.03 eV above r²SCAN+rVV10's, whose gap is 0.57 eV with the supercell's settings. Unless it is said below, a deep level stays put while those edges move, so its depth changes by that edge's shift.", "The defect's levels aren't settled, since at a charge of +2 a run didn't finish or didn't settle.", "The study goes on without counting those runs of the defect, so none of the numbers below is settled. That leaves no calculated state at a charge of +2, though one there may be stable. It may lie far lower, so any formation energy below may be far too high, and any charge beyond those that were calculated is a guess. As the Fermi level rises through the gap, the defect's charge goes from +1 to 0. (+1/0) lies 0.40 eV above the valence-band top and 0.32 eV below the conduction-band bottom.", "At a charge of +1, with three unpaired electrons and 90% of the atoms' spin on one Cr, it has 6 Se at 2.62 to 2.70 Å, where Pb had 6 Se at 3.07 Å. At a charge of 0, with four unpaired electrons and 93% of the atoms' spin on one Cr, it has 6 Se at 2.71 to 2.94 Å, where Pb had 6 Se at 3.07 Å.", "Formation energy, not settled: 0.70 eV with the Fermi level in mid-gap (0.34 eV at the valence-band top and 0.74 eV at the conduction-band bottom), under the conditions of growth that favour the defect most, with chemical potentials, counted from the elements at 0 K, of −0.17 eV for Cr and 0.00 eV for Pb, in equilibrium with elemental Pb and solid Cr₃Se₄ from the Materials Project.", "At a charge of 0 the defect can capture a hole from the valence-band top, which frees 0.40 eV. Its luminescence isn't settled, since its levels aren't, so these numbers are only for information. The atoms then move, by 6.8 amu^½ Å in mass-weighted distance, and give 0.42 eV to phonons, which is more than that, so it gives off no light. Of that relaxation, 0.08 eV is the correction for the cell's size, mostly for the ions' polarisation beyond it. The motion and its forces are only those within the cell. By the forces that set off that motion, the phonons' mean energy is 11 meV, and so the Huang–Rhys factor is 38. The two states' parabolas cross 0.00 eV up, which is the classical barrier to capture without light. Any error in HSE06's gap passes into these energies.", "Where Cr has a partly filled d or f shell, its levels are less sure, since r²SCAN misplaces such a shell.", "The chemical potentials rest on energies at 0 K in r²SCAN+rVV10, by our DFT code, of the elements, the host and any competing phases, each relaxed within its symmetry and searched for lower magnetic states in small cells. Those phases were picked from lists of known and predicted crystals by earlier calculations and learned potentials' estimates, so one may have been missed. Unmeasured cells that seem to be only the host with a little of the guest weren't counted."], "on HSE06": ["The defect's levels aren't settled, since at a charge of +2 a run didn't finish or didn't settle. The study goes on without counting those runs of the defect, so none of the numbers below is settled. That leaves no calculated state at a charge of +2, though one there may be stable. It may lie far lower, so any formation energy below may be far too high, and any charge beyond those that were calculated is a guess.", "Our DFT code then relaxed the perfect cell and five of the defect's structures in HSE06, on the same lattice but without dispersion forces. The perfect cell's atoms hardly moved. The valence-band top is the perfect cell's highest level, moved by HSE06's step from its k-point to the true top, and the gap of 0.7 eV is HSE06's by our DFT code.", "At each structure's end our DFT code searched for a lower electronic state, with the net spin free. The atoms were held in that search, so it can miss a state that is lower only once they have moved. At a charge of +4 it found a state 0.74 eV lower, with a net moment of 0.0 μB, which isn't counted, since a carrier is in a band or a wide orbital there, which gains too much by exchange with itself in so small a cell.", "As the Fermi level rises through the gap, the defect's charge goes from +1 to 0. (+1/0) lies 0.08 eV above the valence-band top and 0.64 eV below the conduction-band bottom.", "Counting from the valence-band top, the study from r²SCAN+rVV10's energies, in the same gap, has (+1/0) at 0.40 eV.", "At a charge of +1, with three unpaired electrons and 90% of the atoms' spin on one Cr, it has 6 Se at 2.60 to 2.68 Å, where Pb had 6 Se at 3.07 Å. At a charge of 0, with four unpaired electrons and 95% of the atoms' spin on one Cr, it has 6 Se at 2.69 to 3.04 Å, where Pb had 6 Se at 3.07 Å.", "In HSE06 some of the charge is in a band at a charge of −1, so that state is left out.", "The defect's own relaxation in HSE06 gained 0.07 eV at +4, 0.01 eV at +1 and 0.04 eV at 0.", "Where Cr has a partly filled d or f shell, its levels are less sure, since its starting structures and spins come from semilocal functionals, and a hybrid too can misplace such a shell."], "on DD-RSH-CAM": ["The defect's levels aren't settled, since at a charge of +2 a run didn't finish or didn't settle. The study goes on without counting those runs of the defect, so none of the numbers below is settled. That leaves no calculated state at a charge of +2, though one there may be stable. It may lie far lower, so any formation energy below may be far too high, and any charge beyond those that were calculated is a guess.", "Our DFT code then relaxed the perfect cell and five of the defect's structures in DD-RSH-CAM, on the same lattice but without dispersion forces. The perfect cell's atoms hardly moved. The valence-band top is the perfect cell's highest level, moved by DD-RSH-CAM's step from its k-point to the true top, and the gap of 0.5 eV is DD-RSH-CAM's by our DFT code. DD-RSH-CAM's share of exact exchange falls from 100% at short range to 6% at long range, which is the inverse of the crystal's electronic permittivity, and is half way between at 0.4 Å.", "At each structure's end our DFT code searched for a lower electronic state, with the net spin free. The atoms were held in that search, so it can miss a state that is lower only once they have moved. For the states that count it found none more than 0.03 eV lower.", "The states that are counted give no level in the gap.", "Counting from the valence-band top, the study from r²SCAN+rVV10's energies, in HSE06's gap of 0.7 eV, has (+1/0) at 0.40 eV. That puts (+1/0) 0.32 eV below HSE06's conduction-band bottom.", "At a charge of 0, with four unpaired electrons and 96% of the atoms' spin on one Cr, it has 6 Se at 2.73 to 3.02 Å, where Pb had 6 Se at 3.07 Å.", "In DD-RSH-CAM some of the charge is in a band at a charge of +4 and −1, so those are left out.", "The defect's own relaxation in DD-RSH-CAM gained 0.00 eV at +1 and 0.03 eV at 0.", "Where Cr has a partly filled d or f shell, its levels are less sure, since its starting structures and spins come from semilocal functionals, and a hybrid too can misplace such a shell."]}, "run_times": ["HSE06 single point, with a search for lower states, in our DFT code (54 atoms): 526 s on 8 vCPUs (AMD EPYC).", "HSE06 relaxation, with a search for lower states, in our DFT code, 6 runs (54 atoms): 177 to 3,608 s each on 8 vCPUs (AMD EPYC, Intel Xeon).", "HSE06 band edges of the host in our DFT code (2 atoms): 6 s on 16 vCPUs (AMD EPYC).", "DD-RSH-CAM single point, with a search for lower states, in our DFT code (54 atoms): 968 s on 8 vCPUs (Intel Xeon).", "DD-RSH-CAM relaxation, with a search for lower states, in our DFT code, 6 runs (54 atoms): 617 to 9,783 s each on 8 vCPUs (Intel Xeon).", "DD-RSH-CAM band edges of the host in our DFT code (2 atoms): 7 s on 16 vCPUs (AMD EPYC)."]}